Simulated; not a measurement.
{"formula": "TiNbMoZn", "space_group": "P4mm", "property": "orbital make-up of the electronic states", "method": {"name": "r²SCAN, with Löwdin's projections of the states", "program": "our DFT code", "known_error": "In our tests on 61 crystals, our DFT code and VASP agreed within 0.05 eV on a centre and 1 point on a share nine times in ten, but another choice of orbitals often changes a share by 10 to 60% of itself, and typically moves a centre by 0.1 eV, or by 0.3 for an early metal's d and 0.7 for a metal's p."}, "notes": ["Our DFT code projects the states on free atoms' orbitals, made orthogonal by Löwdin's method, and our own script averages over energy, so counts and shares are approximate.", "A shell's centre is the mean energy of the middle 80% of its filled states, over all its element's atoms, and its marks are the means around their 10% and 90% points. Its count includes its share of the bonds, so a formally empty shell has one too.", "In our tests against measurement (in arXiv:1505.05245 and arXiv:2007.11150), r²SCAN put the d states of Zn and Cd 1.6 to 3.2 eV too high.", "Energies are from the Fermi level, and states are counted down to −17 eV. A shell may have gaps between its marks, so its centre is a mean and needn't be a level. Weight in a distant band can pull a mark far out, and the centre too.", "Densities of states are of both spins, and are converged to about 5%, except beside narrow peaks and in dips. Those at the Fermi level are averaged over about 0.1 eV, so beside a steep edge they take in its tail.", "The rest of the states lies in shells that aren't named, such as most elements' outer s, or in no orbital, as between the atoms. Most metals' empty p shells aren't projected on, so their neighbours' counts and shares take in part of that weight."], "values": {"filled_shells": {"Ti 3d": {"electrons_per_atom": 3.0, "centre_eV": -1.52, "lower_mark_eV": -3.7, "upper_mark_eV": -0.3}, "Nb 4d": {"electrons_per_atom": 4.4, "centre_eV": -2.05, "lower_mark_eV": -4.3, "upper_mark_eV": -0.5}, "Mo 4d": {"electrons_per_atom": 5.4, "centre_eV": -1.98, "lower_mark_eV": -3.5, "upper_mark_eV": -0.6}, "Zn 3d": {"electrons_per_atom": 9.9, "centre_eV": -7.16, "lower_mark_eV": -7.3, "upper_mark_eV": -7.0}}, "states_at_the_fermi_level_per_eV_per_atom": 0.86, "mean_states_per_eV_per_atom_in_ranges_from_the_fermi_level": {"−1.5 to 0 eV": 1.01, "−0.3 to 0 eV": 0.83, "0 to 0.3 eV": 0.72, "0 to 1.5 eV": 0.67}, "shares_at_the_fermi_level_percent": {"Nb 4d": 33, "Ti 3d": 26, "Mo 4d": 21, "Zn 3d": 1, "the rest": 20}, "states_at_the_fermi_level_per_eV_per_atom_of_its_element": {"Ti 3d": 0.89, "Nb 4d": 1.12, "Mo 4d": 0.73, "Zn 3d": 0.024}}, "structure": {"cell": {"a": 3.26, "c": 6.026}, "sites": [["Ti", "1a", 0, 0, 0], ["Nb", "1a", 0, 0, 0.4875], ["Mo", "1b", 0.5, 0.5, 0.2459], ["Zn", "1b", 0.5, 0.5, 0.7536]], "relaxed_in": "r²SCAN", "starting_structure": "a calculated one from the Alexandria database"}, "ground_state": {"method": "r²SCAN", "program": "our DFT code", "energy_above_hull_meV_per_atom": 37, "magnetic_order": "none"}, "notes_on_the_results": {"notes": ["Within 1.5 eV of the Fermi level the density of states, per eV and atom and averaged over about 0.1 eV, is highest (1.76) at the lower end of that range. Within 1.5 eV of the Fermi level it is lowest (0.28) at +0.40 eV."]}, "run_times": {"this_property": ["Our DFT code, r²SCAN single point with density of states (4 atoms, 726 k-points, 4,400-point k-mesh for the density of states): 43 s on 4 vCPUs (AMD EPYC)."]}}